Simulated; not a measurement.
{"material": "amorphous In₇₈Ga₁₇Sn₅ oxide", "nominal_atomic_percent": {"Ga": 6.73, "In": 30.89, "O": 60.4, "Sn": 1.98}, "how_its_cells_were_made": "The learned potential PET-MAD-S 1.6 cooled 6 melts of about 101 atoms (starting temperature 2900 to 3700 K) at 64 to 250 K/ps, with its pressure corrected to DFT's, to 45% of their starting temperature, and then to 300 K in a few ps. VASP, in r²SCAN+rVV10 without spin, then relaxed each glass's atoms and volume at 0 K. Springs kept the hot anions from pairing. So fast a quench leaves more disorder than a real glass has, and the composition may really crystallise or unmix.", "cell": "Number 3 of 6. One cell's values scatter about the glass's.", "atoms_in_the_cell": {"Ga": 7, "In": 31, "O": 61, "Sn": 2}, "structure": {"method": "A learned potential's quench, last relaxed in r²SCAN+rVV10 by our DFT code.", "cubic_cell_side_angstrom": 10.963, "positions_angstrom": {"Ga": [[6.74, 1.71, 8.47], [7.15, 6.44, 7.78], [5.21, 2.22, 4.74], [6.96, 4.48, 10.35], [5.58, 8.22, 5.73], [2.39, 2.07, 3.0], [4.22, 0.03, 6.97]], "In": [[4.17, 5.02, 1.46], [3.93, 10.16, 10.79], [0.75, 8.88, 8.86], [6.67, 9.52, 8.82], [0.33, 5.86, 6.37], [4.89, 10.86, 3.17], [10.55, 10.88, 3.17], [9.61, 0.39, 8.36], [7.51, 8.88, 3.36], [9.01, 5.8, 2.22], [6.38, 5.43, 4.82], [8.95, 3.85, 7.21], [3.18, 7.36, 7.01], [4.59, 6.82, 9.96], [9.39, 8.94, 0.5], [1.69, 5.17, 9.25], [8.07, 0.66, 5.47], [0.66, 2.83, 5.38], [0.73, 7.75, 3.78], [4.21, 2.45, 10.65], [0.77, 0.05, 0.34], [9.65, 2.97, 10.92], [1.19, 10.72, 6.06], [9.63, 5.89, 9.68], [4.01, 3.73, 7.51], [8.49, 2.81, 3.11], [0.99, 4.44, 1.72], [4.31, 7.8, 2.57], [9.05, 8.5, 6.29], [3.14, 5.13, 4.72], [1.37, 7.6, 0.84]], "O": [[3.79, 9.73, 1.86], [5.52, 3.94, 0.37], [4.82, 3.81, 5.52], [0.08, 6.29, 2.26], [9.78, 1.56, 4.35], [2.72, 0.9, 10.37], [4.72, 8.81, 9.49], [10.04, 3.66, 1.99], [10.66, 9.65, 7.16], [5.6, 0.24, 8.19], [8.5, 7.79, 2.01], [4.24, 1.88, 3.16], [8.88, 9.92, 4.54], [7.89, 2.39, 1.08], [0.21, 9.18, 1.79], [1.38, 7.08, 8.05], [1.99, 9.23, 10.59], [10.36, 10.1, 9.88], [1.07, 1.14, 2.08], [9.37, 0.05, 1.34], [6.85, 10.72, 2.5], [8.35, 5.38, 0.3], [5.4, 8.89, 3.95], [4.73, 6.55, 5.77], [5.55, 3.03, 8.85], [0.22, 4.57, 10.71], [7.73, 4.76, 3.42], [10.13, 4.21, 5.54], [0.29, 1.51, 7.17], [2.07, 4.27, 6.41], [2.42, 7.12, 2.61], [4.03, 9.19, 6.41], [1.97, 6.79, 5.31], [3.7, 5.74, 8.33], [4.68, 5.59, 3.37], [1.89, 1.32, 4.73], [2.66, 3.3, 9.2], [8.07, 10.2, 7.23], [7.97, 1.01, 9.67], [5.16, 0.46, 5.34], [0.9, 9.72, 4.34], [8.86, 7.1, 8.05], [2.15, 10.49, 7.94], [6.28, 8.01, 7.46], [7.29, 7.55, 5.06], [10.68, 7.51, 10.42], [7.27, 4.99, 6.68], [3.35, 1.67, 7.24], [2.86, 3.37, 1.29], [2.68, 6.08, 10.93], [8.41, 3.8, 9.3], [8.15, 1.91, 7.19], [7.46, 9.52, 10.74], [5.17, 6.84, 0.99], [10.72, 4.88, 8.14], [0.07, 1.65, 9.87], [7.02, 2.13, 4.42], [10.21, 7.18, 5.17], [1.77, 3.81, 3.63], [5.4, 0.75, 0.21], [6.4, 5.95, 9.37]], "Sn": [[7.41, 0.46, 0.65], [1.8, 1.53, 8.62]]}}, "density": {"method": "The volume that VASP's r²SCAN+rVV10 gave after the learned potential's quench.", "known_error": "It was 4% from the measured density (root mean square) in 45 oxide glasses and dense films.", "g_per_cm3": 6.63}, "thermal_conductivity": {"method": "Calculated by the harmonic theory of Allen and Feldman, in r²SCAN+rVV10 without spin, by our plane-wave PAW DFT code. That relaxed the cell's atoms again at its volume, to 0.003 eV/Å, and found its force constants by perturbation theory, at 500 eV and Γ. They were interpolated to 4×4×4 wavevectors, with the long-ranged forces of the Born charges. A mode's diffusivity sums its couplings to the others by the heat flux, and we gave that sum's delta function a Gaussian's standard deviation of 0.99 meV, which is four spacings of the lower half of the modes. The modes have Bose–Einstein statistics, and the structure is frozen at every temperature. Anharmonicity, the long free paths of sound waves, any electrons' heat and a film's interfaces are left out.", "known_error": "It usually reads low, and it failed its check on films. For about 55 bulk oxide glasses at room temperature, it gave a median 0.8 of the measured value, and 0.65 to 1.1 for eight in ten. About a quarter of those were measured as diffusivities, which we multiplied by our own heat capacities. For 19 oxide and nitride films the median was 0.8 too, but that range was 0.5 to 1.6, and it predicted the changes between one laboratory's films no better than assuming none. In–Zn and In–Ga–Zn oxides read 0.45 to 0.75, and no oxide of Hf or Zr could be checked. Other temperatures are nearly unchecked, and the cold values can be much lower still, as Si₃N₄'s was at 100 K.", "at_300_k_w_per_m_k": 0.801, "along_x_y_and_z_at_300_k_w_per_m_k": [0.751, 0.785, 0.868], "by_temperature_w_per_m_k": {"100 K": 0.456, "150 K": 0.597, "200 K": 0.692, "250 K": 0.757, "300 K": 0.801, "400 K": 0.855, "500 K": 0.883, "600 K": 0.9}}, "dielectric_response": {"method": "Perturbation theory in r²SCAN+rVV10 by our DFT code, on a shifted 2×2×2 mesh, with the ions' part from the harmonic modes at Γ. One soft mode can dominate that part in a cell.", "known_error": "These weren't themselves checked against measurements. In 356 oxide cells both constants were a median 2% above those of a method in VASP, whose static constant erred by about 25% against measured oxides. That one was 1.6 to 1.8 times too high for five of nine films with much La or Zr, and only 0.4 to 0.6 of the four highest measured constants, those of Nb₂O₅, SrTa₂O₆, LaLuO₃ and a bismuth borate.", "electronic_dielectric_constant": 4.37, "static_dielectric_constant": 16.0, "mean_born_charges_e": {"Ga": 3.0, "In": 3.25, "O": -2.13, "Sn": 4.01}}, "notes_on_the_results": {"remarks": ["2 of the 6 melts showed Bragg peaks at first, and ended amorphous only when cooled again, faster."]}, "run_times": ["r²SCAN+rVV10 relaxation, perturbation theory with a field and Allen–Feldman sums in our DFT code (101 atoms): 780 s on 16 vCPUs (AMD EPYC)."]}